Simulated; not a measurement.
{"formula": "YIr3Ga2", "space_group": "P6/mmm", "property": "relaxed structure and formation energy", "method": {"name": "r²SCAN", "program": "dft", "known_error": "On alloys and other crystals with few anions or none in our tests, it missed measured formation enthalpies by 0.05 eV per atom and volumes by 1.5% on average. Its competing phases and elements may have used any of our builds. Put on one zero, their energies agreed within 0.13 meV per atom in nine of ten, but about one magnetic run in fifty ended in another state."}, "notes": ["A learned potential took the relaxation's first steps, and DFT finished it. No distortion of lower symmetry was looked for, except any that an order of spins or orbitals brings, so the crystal may be unstable against one.", "The values with spin–orbit coupling rest on a further run, with no atom moved. All the others leave it out.", "The hull is built from a list of measured and predicted phases of these elements, in the same method. Most of those were relaxed by a learned potential and then loosely by DFT, which in a few left the potential's cell as it was.", "In our tests the cohesive energies of 22 transition metals missed by 0.4 eV per atom on average, and a compound carries its elements' errors in proportion.", "The states at the Fermi level are averaged over about 0.1 eV.", "The formation energy is relative to hcp Y (ferromagnetic in r²SCAN, unlike the real metal; the moments lower that metal by about 40 meV per Y atom), fcc Ir and α-Ga."], "structure": {"cell": {"a": 5.535, "c": 3.852}, "sites": [["Y", "1a", 0, 0, 0], ["Ir", "3g", 0.5, 0, 0.5], ["Ga", "2c", "1/3", "2/3", 0]], "relaxed_in": "r²SCAN", "before_relaxation": {"source": "a calculated one from the Alexandria database", "space_group": "P6/mmm", "cell": {"a": 5.571, "c": 3.902}, "sites": [["Y", "1a", 0, 0, 0], ["Ir", "3g", 0.5, 0, 0.5], ["Ga", "2c", "1/3", "2/3", 0]]}}, "values": {"formation_energy_eV_per_atom": -0.707, "energy_above_hull_meV_per_atom": 17, "cohesive_energy_eV_per_atom": 5.9, "band_gap_eV": 0.0, "states_at_fermi_level_per_eV_per_atom": 0.48, "unenhanced_sommerfeld_coefficient_mJ_per_K2_per_mol_of_atoms": 1.13, "density_g_per_cm3": 13.08, "volume_Å3_per_atom": 17.03, "magnetic_order": "none", "formation_energy_with_spin_orbit_eV_per_atom": -0.697, "band_gap_with_spin_orbit_eV": 0.0, "states_at_fermi_level_with_spin_orbit_per_eV_per_atom": 0.57, "dimensions_of_bonding": 3, "is_polar": false, "nearest_neighbours_Å": {"Ir–Ga": 2.5, "Y–Ga": 3.2}, "neighbours": {"Y": "6 Ga at 3.20 Å, 12 Ir at 3.37 Å and 2 Y at 3.85 Å", "Ir": "4 Ga at 2.50 Å, 4 Ir at 2.77 Å and 4 Y at 3.37 Å", "Ga": "6 Ir at 2.50 Å, 3 Y at 3.20 Å and 3 Ga at 3.20 Å"}, "lowest_mixture_of_other_formulas": [{"formula": "Y2Ir5Ga2", "space_group": "R-3m", "share_of_atoms": 0.562, "formation_energy_eV_per_atom": -0.784, "structure_is_from": "our own calculations"}, {"formula": "Ir3Ga5", "space_group": "P-4n2", "share_of_atoms": 0.25, "formation_energy_eV_per_atom": -0.517, "structure_is_from": "the Materials Project"}, {"formula": "Y4Ir9Ga5", "space_group": "R-3m", "share_of_atoms": 0.188, "formation_energy_eV_per_atom": -0.817, "structure_is_from": "our own calculations"}], "energy_above_that_mixture_meV_per_atom": 17}, "notes_on_the_results": {"notes": ["Another structure of this formula, one built by analogy with a form of YCo₃Ga₂, in space group P6/mmm too, lies 2 meV per atom above the crystal, which counts as a tie, and its volume is about 2% larger.", "The relaxed crystal is itself among the listed phases, one from Alexandria.", "No lower state came from starting with parallel spins."]}, "run_times": {"relaxation_and_ground_state": ["The learned potential PET-MAD, first guess at the structure, which DFT may not use (6 atoms): 13 s on 4 vCPUs (Intel Xeon).", "r²SCAN single point, 5 runs (6 atoms): from 3 s (441 k-points, light settings) to 12 s (1,053 k-points) on 4 vCPUs, summing to 34 s.", "r²SCAN relaxation, 2 runs (6 atoms): 9 s (490 k-points, 4 steps) and 10 s (1,053 k-points, 5 steps) on 4 vCPUs.", "r²SCAN single point with band energies (6 atoms, 490 k-points, bands at 185 k-points): 10 s on 4 vCPUs (Intel Xeon Platinum 8488C).", "r²SCAN single point with density of states (6 atoms, 216 k-points, 1,728-point k-mesh for the density of states): 13 s on 4 vCPUs (Intel Xeon Platinum 8488C).", "r²SCAN+SOC single point with density of states (6 atoms, 216 k-points, 1,728-point k-mesh for the density of states): 46 s on 4 vCPUs (Intel Xeon Platinum 8488C).", "Together these used 9.0 vCPU-minutes."]}}